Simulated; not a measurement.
{"formula": "Cs2K2TeO5", "space_group": "P4_2/mnm", "property": "elastic stiffness", "method": {"name": "r²SCAN, from the stresses under strains of about 1% with the atoms relaxed, at 0 K", "program": "dft", "known_error": "In our tests of r²SCAN on semiconductors and insulators without moments, the bulk modulus was typically 6% from the measured one (167 crystals), and the shear modulus 4%, mostly too high (57)."}, "notes": ["The constants are the independent ones, in Voigt's notation, with x along a and y in the plane of a and b.", "The first three moduli are a polycrystal's, as Hill's means of Reuss's and Voigt's bounds, and they give the sound speeds and the Debye temperature. The hydrostatic bulk modulus is a single crystal's, in the limit of zero pressure. The minimum conductivity is Cahill's estimate of what vibrations alone would carry in the same solid fully disordered, at high temperature, and isn't the crystal's.", "An elastically stable crystal can still have unstable vibrations.", "The values leave out spin–orbit coupling.", "The remaining notes are on the crystal's structure and ground state.", "The gap in r²SCAN is typically 20 to 30% too narrow, by our tests."], "structure": {"cell": {"a": 9.178, "c": 9.624}, "sites": [["Cs", "4d", 0, 0.5, 0.25], ["Cs", "4f", 0.165, 0.165, 0], ["K", "8j", 0.3754, 0.3754, 0.2168], ["Te", "4g", 0.3098, 0.6902, 0], ["O", "4g", 0.1655, 0.8345, 0], ["O", "8i", 0.2314, 0.4992, 0], ["O", "8j", 0.1778, 0.1778, 0.3001]], "relaxed_in": "r²SCAN", "starting_structure": "a measured one from the Crystallography Open Database"}, "values": {"bulk_modulus_GPa": 40.6, "shear_modulus_GPa": 18.2, "young_modulus_GPa": 47.6, "poisson_ratio": 0.3, "elastically_stable": true, "elastic_constants_GPa": {"C11": 58.0, "C12": 25.4, "C13": 28.0, "C33": 97.4, "C44": 21.6, "C66": 9.9}, "density_g_per_cm3": 4.52, "hydrostatic_bulk_modulus_GPa": 39.5, "bulk_modulus_bounds_GPa": [39.5, 41.8], "shear_modulus_bounds_GPa": [17.1, 19.4], "universal_anisotropy_index": 0.75, "bulk_over_shear_modulus": 2.23, "young_moduli_along_x_y_z_GPa": [43.9, 43.9, 78.6], "linear_compressibilities_along_x_y_z_per_TPa": [10.6, 10.6, 4.18], "longitudinal_sound_speed_km_per_s": 3.79, "transverse_sound_speed_km_per_s": 2.01, "mean_sound_speed_km_per_s": 2.25, "debye_temperature_K": 245, "minimum_lattice_thermal_conductivity_W_per_m_K": 0.58}, "ground_state": {"method": "r²SCAN", "program": "dft", "energy_above_hull_meV_per_atom": 0, "magnetic_order": "none"}, "run_times": {"this_property": ["r²SCAN relaxation in a fixed cell for the elastic constants, 5 runs (40 atoms, 36 k-points): from 22 s (4 steps) to 48 s (5 steps) on 16 vCPUs (AMD EPYC), summing to 3.4 min."]}}